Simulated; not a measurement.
{"formula": "Na2MnGaF7", "space_group": "P3_121", "property": "relaxed structure and formation energy", "method": {"name": "r²SCAN+U (U = 1.7 eV on Mn)", "program": "dft", "known_error": "On oxides and halides with a U in our tests, it missed measured formation enthalpies by 0.03 eV per atom and volumes by 1% on average. Its competing phases and elements may have used any of our builds. Put on one zero, their energies agreed within 0.13 meV per atom in nine of ten, but about one magnetic run in fifty ended in another state."}, "notes": ["The hull is built from a list of measured and predicted phases of these elements, in the same method. Most of those were relaxed by a learned potential and then loosely by DFT, which in a few left the potential's cell as it was.", "The energies of the metals with a U, and of O₂, F₂ and Cl₂, each have a shift that is fitted to measured formation enthalpies.", "In our tests on fluorides of Cr and Co, the method favoured the metal's higher valence by about 0.2 eV per metal atom, which bears on the energy above the hull.", "A label such as Na1 counts that element's sites, in the structure's order.", "The formation energy is relative to bcc Na, Mn's fitted energy, α-Ga and F₂'s fitted energy.", "Our list of phases has no other structure of this formula, so none was compared.", "In our tests on five chlorides and bromides, the gap in r²SCAN with a U was up to 1.5 eV too narrow. We have tested no fluoride, whose gap may be several eV too narrow.", "r²SCAN+U can choose the wrong magnetic order, or give one to a crystal that really has none."], "caution": "Some of these results are doubtful; see the notes after them.", "structure": {"cell": {"a": 7.363, "c": 18.105}, "sites": [["Na", "3a", 0.1616, 0, "1/3"], ["Na", "3b", 0.137, 0, "5/6"], ["Na", "6c", 0.1026, 0.4943, 0.8354], ["Mn", "6c", 0.166, 0.5066, 0.3262], ["Ga", "3a", 0.6687, 0, "1/3"], ["Ga", "3b", 0.6849, 0, "5/6"], ["F", "6c", 0.0422, 0.6183, 0.9536], ["F", "6c", 0.0501, 0.2354, 0.0303], ["F", "6c", 0.0556, 0.205, 0.5501], ["F", "6c", 0.087, 0.7106, 0.5661], ["F", "6c", 0.1498, 0.5692, 0.2145], ["F", "6c", 0.1872, 0.5738, 0.6934], ["F", "6c", 0.2015, 0.4199, 0.4319]], "relaxed_in": "r²SCAN+U (U = 1.7 eV on Mn)", "before_relaxation": {"source": "a measured one from the Crystallography Open Database", "space_group": "P3_121", "cell": {"a": 7.401, "c": 18.091}, "sites": [["Na", "3a", 0.149, 0, "1/3"], ["Na", "3b", 0.15, 0, "5/6"], ["Na", "6c", 0.1257, 0.4989, 0.8314], ["Mn", "6c", 0.1628, 0.5039, 0.3292], ["Ga", "3a", 0.6613, 0, "1/3"], ["Ga", "3b", 0.6841, 0, "5/6"], ["F", "6c", 0.0482, 0.6216, 0.9566], ["F", "6c", 0.0565, 0.2483, 0.0238], ["F", "6c", 0.066, 0.2066, 0.5526], ["F", "6c", 0.0757, 0.6966, 0.5657], ["F", "6c", 0.1356, 0.5643, 0.2193], ["F", "6c", 0.1911, 0.5708, 0.6908], ["F", "6c", 0.2013, 0.4345, 0.4371]]}}, "values": {"formation_energy_eV_per_atom": -2.987, "energy_above_hull_meV_per_atom": 15, "band_gap_eV": 3.52, "gap_is_direct": false, "least_direct_gap_eV": 3.54, "density_g_per_cm3": 3.56, "volume_Å3_per_atom": 12.88, "magnetic_order": "antiferromagnetic", "kind_of_order_is_decided_in_this_method": true, "net_moment_μB_per_formula_unit": 0.0, "dimensions_of_bonding": 3, "is_polar": false, "nearest_neighbours_Å": {"Ga–F": 1.86, "Mn–F": 2.08, "Na–F": 2.14}, "neighbours": {"Na1": "8 F (2 at 2.14 and 6 at 2.59 to 2.83 Å, the nearest two 174° apart) [distorted NaF₈ hexagonal bipyramid]", "Na2": "8 F at 2.37 to 2.93 Å [distorted NaF₈ cube; 2 more F at 3.34 Å]", "Na3": "7 F at 2.28 to 2.64 Å", "Mn": "6 F at 2.08 to 2.13 Å [MnF₆ octahedron, angles 82 to 105°]", "Ga1 and Ga2": "6 F at 1.86 to 1.91 Å [GaF₆ octahedron, angles 85 to 96°]", "F1": "2 Mn at 2.08 and 2.09 Å (124° apart) and 2 Na at 2.45 and 2.83 Å", "F2 and F6": "1 Ga at 1.89 to 1.90 Å, 1 Mn at 2.11 to 2.13 Å (Ga–F–Mn 133°) and 2 Na at 2.55 to 2.68 Å", "F3": "1 Ga at 1.89 Å and 3 Na (1 at 2.14, 1 at 2.37 and 1 at 2.40 Å)", "F4": "1 Ga at 1.90 Å and 3 Na (1 at 2.28, 1 at 2.39 and 1 at 2.70 Å)", "F5": "1 Ga at 1.91 Å, 1 Mn at 2.09 Å (Ga–F–Mn 130°) and 2 Na at 2.62 and 2.93 Å", "F7": "1 Ga at 1.86 Å, 1 Mn at 2.08 Å (Ga–F–Mn 153°) and 1 Na at 2.45 Å"}, "shortest_distances_of_other_pairs_Å": {"Na–Ga": 3.33, "Na–Mn": 3.55, "Na–Na": 3.57, "Mn–Ga": 3.63, "Mn–Mn": 3.69}, "lowest_mixture_of_other_formulas": [{"formula": "Na3GaF6", "space_group": "P2_1/c", "share_of_atoms": 0.455, "formation_energy_eV_per_atom": -3.037, "structure_is_by_analogy": true}, {"formula": "MnF2", "space_group": "P4_2/mnm", "share_of_atoms": 0.273, "formation_energy_eV_per_atom": -2.953, "structure_is_from": "the Materials Project"}, {"formula": "NaGaF4", "space_group": "Pbcn", "share_of_atoms": 0.273, "formation_energy_eV_per_atom": -2.993, "structure_is_by_analogy": true}], "energy_above_that_mixture_meV_per_atom": 15}, "measured": ["Measured at an unlisted temperature: a = 7.401 Å and c = 18.091 Å (European Journal of Solid State Inorganic Chemistry 25, 435, 1988; COD 1000296). The relaxed volume is 0.9% smaller. In the measured cell, the relaxed fractional coordinates put every atom within 0.18 Å of its measured place.", "Measured: volume 13.00 Å³/atom (diffraction)."], "notes_on_the_results": {"notes": ["DFT reaches this structure both by itself and after a learned potential has taken the relaxation's first steps. No distortion of lower symmetry was looked for, except any that an order of spins or orbitals brings, so the crystal may be unstable against one.", "Through its 8 F, Na1 shares edges with 4 Na, 4 Mn and 2 Ga, and corners with 2 Na and 2 Ga. Through its 8 F, Na2 shares edges with 6 Na, 2 Mn and 4 Ga. Through its 7 F, Na3 shares edges with 3 Na, 2 Mn and 2 Ga, and corners with 3 Na, 1 Mn and 2 Ga. Through its 6 F, Mn shares edges with 5 Na, and corners with 1 Na, 2 Mn (Mn–F–Mn 124°) and 4 Ga. Through its 6 F, Ga1 shares edges with 6 Na, and corners with 2 Na and 4 Mn. Through its 6 F, Ga2 shares edges with 4 Na, and corners with 4 Na and 4 Mn.", "The relaxed crystal is itself among the listed phases, one from the Materials Project, and the Materials Project or the COD lists a sample in its space group.", "In rougher runs, whose k-points may differ, another magnetic order lies only 1.6 meV per Mn above the one that is given, and has a gap in r²SCAN+U that is about 0.4 eV narrower.", "Occupations of the d shells' natural orbitals, out of 1 for each spin, with U = 1.7 eV on Mn: Mn, majority 1.00 × 3, 0.99 × 2 and minority 0.08, 0.07, 0.03, 0.02 × 2.", "The band gap is indirect, from L to Γ. The least direct gap lies at Γ."]}, "run_times": {"relaxation_and_ground_state": ["The learned potential PET-OMat, first guess at the structure, which DFT may not use (66 atoms): 15 s on 4 vCPUs (AMD EPYC).", "r²SCAN+U single point, 12 runs (spin-polarised): from 11 s (66 atoms, 9 k-points) to 2.2 min (132 atoms, 18 k-points, light settings) on 16 vCPUs, summing to 9.0 min.", "r²SCAN+U single point, 8 runs (spin-polarised, light settings): from 36 s (66 atoms, 9 k-points) to 2.0 min (132 atoms, 9 k-points) on 4 vCPUs (Intel Xeon 6975P-C), summing to 8.1 min.", "r²SCAN+U single point, 5 runs (spin-polarised): from 4 s (66 atoms, 9 k-points, light settings) to 6 s (66 atoms, 50 k-points) on one H100 GPU, summing to 25 s.", "r²SCAN+U relaxation, 2 runs (66 atoms, 9 k-points, spin-polarised): 1.9 min (5 steps) and 2.3 min (6 steps) on 4 vCPUs (Intel Xeon 6975P-C).", "r²SCAN+U single point with band energies, 2 runs (66 atoms, 50 k-points, spin-polarised): 1.8 min (bands at 42 k-points) and 2.8 min (bands at 28 k-points) on 16 vCPUs.", "Together these used 4.5 vCPU-hours and 25 s of an H100."]}}